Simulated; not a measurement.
{"formula": "Y2SiO4S", "space_group": "Pbcm", "property": "relaxed structure and formation energy", "method": {"name": "r²SCAN", "program": "dft", "known_error": "On oxides and halides in our tests, it missed measured formation enthalpies by 0.07 eV per atom and volumes by 1% on average. Its competing phases and elements may have used any of our builds. Put on one zero, their energies agreed within 0.13 meV per atom in nine of ten, but about one magnetic run in fifty ended in another state."}, "notes": ["A learned potential took the relaxation's first steps, and DFT finished it. No distortion of lower symmetry was looked for, except any that an order of spins or orbitals brings, so the crystal may be unstable against one.", "The hull is built from a list of measured and predicted phases of these elements, in the same method. Most of those were relaxed by a learned potential and then loosely by DFT, which in a few left the potential's cell as it was.", "In our tests the cohesive energies of 22 transition metals missed by 0.4 eV per atom on average, and a compound carries its elements' errors in proportion.", "A label such as Y1 counts that element's sites, in the structure's order.", "Our list of phases has no other structure of this formula, so none was compared.", "The gap in r²SCAN is typically 20 to 30% too narrow, by our tests."], "structure": {"cell": {"a": 6.061, "b": 6.916, "c": 10.669}, "sites": [["Y", "4c", 0.1141, 0.25, 0], ["Y", "4d", 0.348, 0.529, 0.25], ["Si", "4c", 0.6192, 0.25, 0], ["O", "8e", 0.2184, 0.5679, 0.0289], ["O", "8e", 0.4575, 0.2383, 0.6218], ["S", "4d", 0.0353, 0.8278, 0.25]], "relaxed_in": "r²SCAN", "before_relaxation": {"source": "a guess, made by putting other elements into another crystal's structure, and relaxing or resizing it with learned potentials", "space_group": "Pbcm", "cell": {"a": 6.093, "b": 6.91, "c": 10.682}, "sites": [["Y", "4c", 0.115, 0.25, 0], ["Y", "4d", 0.3455, 0.5275, 0.25], ["Si", "4c", 0.6206, 0.25, 0], ["O", "8e", 0.2179, 0.5673, 0.0281], ["O", "8e", 0.4599, 0.2385, 0.6219], ["S", "4d", 0.0285, 0.8174, 0.25]]}}, "values": {"formation_energy_eV_per_atom": -3.343, "energy_above_hull_meV_per_atom": 0, "cohesive_energy_eV_per_atom": 6.75, "band_gap_eV": 3.02, "gap_is_direct": false, "least_direct_gap_eV": 3.06, "density_g_per_cm3": 4.48, "volume_Å3_per_atom": 13.98, "magnetic_order": "none", "dimensions_of_bonding": 3, "is_polar": false, "nearest_neighbours_Å": {"Si–O": 1.63, "Y–O": 2.31, "Y–S": 2.71}, "neighbours": {"Y1": "6 O (2 at 2.31, 2 at 2.40 and 2 at 2.45 Å) and 2 S at 2.87 Å", "Y2": "6 O (2 at 2.39, 2 at 2.42 and 2 at 2.50 Å) and 2 S at 2.71 and 2.80 Å", "Si": "4 O at 1.63 Å [SiO₄ tetrahedron, angles 105 to 118°]", "O1": "1 Si at 1.63 Å and 3 Y (1 at 2.31, 1 at 2.40 and 1 at 2.50 Å)", "O2": "1 Si at 1.63 Å and 3 Y (1 at 2.39, 1 at 2.42 and 1 at 2.45 Å)", "S": "4 Y (1 at 2.71, 1 at 2.80 and 2 at 2.87 Å)"}, "shortest_distances_of_other_pairs_Å": {"Y–Si": 3.0, "Y–Y": 3.58, "Si–Si": 3.75}, "lowest_mixture_of_other_formulas": [{"formula": "Y2Si2O7", "space_group": "C2/m", "share_of_atoms": 0.688, "formation_energy_eV_per_atom": -3.505, "structure_is_from": "the Materials Project"}, {"formula": "Y2S3", "space_group": "Ia-3", "share_of_atoms": 0.156, "formation_energy_eV_per_atom": -2.408, "structure_is_by_analogy": true}, {"formula": "Y2O2S", "space_group": "P-3m1", "share_of_atoms": 0.156, "formation_energy_eV_per_atom": -3.516, "structure_is_from": "the Materials Project"}], "energy_above_that_mixture_meV_per_atom": -8}, "measured": ["Measured on Y2SiO4S (phase not stated): density 4.513 g/cm³ (from X-ray cell)."], "notes_on_the_results": {"notes": ["Through its 6 O and 2 S, each Y shares faces with 2 Y, edges with 4 Y and 2 Si, and corners with 4 Y and 2 Si. Through its 4 O, Si shares edges with 4 Y, and corners with 4 Y.", "The formation energy is relative to hcp Y (ferromagnetic in r²SCAN, unlike the real metal; the moments lower that metal by about 40 meV per Y atom), diamond Si, O₂ molecules and orthorhombic S₈.", "The Y₂S₃ in the mixture lies 9 meV per atom below a measured form, which is in space group P2_1/m (COD 4030479).", "The relaxed crystal is itself among the listed phases, one built by analogy with a form of Ho₂SiO₄S.", "No moments survive from a start with parallel spins.", "The band gap is indirect, from the zone-boundary point k = (0.5, 0, 0) to Γ. The least direct gap lies at Γ. Here k is in the reciprocal axes of the conventional cell."]}, "run_times": {"relaxation_and_ground_state": ["The learned potential PET-MAD, first guess at the structure, which DFT may not use (32 atoms): 15 s on 4 vCPUs (Intel Xeon).", "r²SCAN single point (32 atoms, 24 k-points, spin-polarised): 36 s on 4 vCPUs (AMD EPYC).", "r²SCAN single point (32 atoms, 90 k-points): 14 s on 16 vCPUs (AMD EPYC).", "r²SCAN relaxation (32 atoms, 24 k-points, 6 steps): 16 s on 16 vCPUs (AMD EPYC).", "r²SCAN single point with band energies, 2 runs (32 atoms, 24 k-points): 11 s (bands at 16 k-points) and 20 s (bands at 57 k-points) on 16 vCPUs (AMD EPYC).", "Together these used 20 vCPU-minutes."]}}